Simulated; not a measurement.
{"formula": "Ba2Sr2Pt", "space_group": "C2/m", "property": "relaxed structure and formation energy", "method": {"name": "r²SCAN+rVV10", "program": "our DFT code", "known_error": "On crystals of molecules or chains in our tests, it missed measured formation enthalpies by 0.07 eV per atom and volumes by 3% on average. Its competing phases and elements may have used any of our builds. Put on one zero, their energies agreed within 0.13 meV per atom in nine of ten, but about one magnetic run in fifty ended in another state."}, "notes": ["A learned potential took the relaxation's first steps, and DFT finished it. No distortion of lower symmetry was looked for, except any that an order of spins or orbitals brings, so the crystal may be unstable against one.", "The values with spin–orbit coupling rest on a further run, with no atom moved. All the others leave it out. In our tests on six compounds, our DFT code and VASP differed by 0.01 eV per atom on average in the coupling's effect on the formation energy.", "The hull is built from a list of measured and predicted phases of these elements, in the same method. Most of those were relaxed by a learned potential and then loosely by DFT, which in a few left the potential's cell as it was.", "In our tests the cohesive energies of 22 transition metals missed by 0.4 eV per atom on average, and a compound carries its elements' errors in proportion.", "The states at the Fermi level are averaged over about 0.1 eV.", "A label such as Ba1 counts that element's sites, in the structure's order.", "The formation energy is relative to bcc Ba, fcc Sr (ferromagnetic in r²SCAN+rVV10, unlike the real metal; the moments lower that metal by about 8 meV per Sr atom) and fcc Pt.", "Our list of phases has no other structure of this formula, so none was compared."], "caution": "Some of these results are doubtful; see the notes after them.", "structure": {"cell": {"a": 29.877, "b": 4.509, "c": 7.513, "beta": 103.15}, "sites": [["Ba", "4i", 0.0594, 0, 0.2517], ["Ba", "4i", 0.3166, 0, 0.4873], ["Sr", "4i", 0.1867, 0, -0.0032], ["Sr", "4i", 0.4288, 0, 0.2547], ["Pt", "4i", 0.1244, 0, 0.6253]], "relaxed_in": "r²SCAN+rVV10", "before_relaxation": {"source": "a calculated one from the Alexandria database", "space_group": "C2/m", "cell": {"a": 29.933, "b": 4.566, "c": 7.529, "beta": 102.79}, "sites": [["Ba", "4i", 0.0589, 0, 0.2565], ["Ba", "4i", 0.3165, 0, 0.4831], ["Sr", "4i", 0.187, 0, 0.0035], ["Sr", "4i", 0.4288, 0, 0.2459], ["Pt", "4i", 0.1241, 0, 0.6353]]}}, "values": {"formation_energy_eV_per_atom": -0.424, "energy_above_hull_meV_per_atom": 13, "cohesive_energy_eV_per_atom": 3.32, "band_gap_eV": 0.0, "states_at_fermi_level_per_eV_per_atom": 0.6, "unenhanced_sommerfeld_coefficient_mJ_per_K2_per_mol_of_atoms": 1.42, "density_g_per_cm3": 4.35, "volume_Å3_per_atom": 49.28, "magnetic_order": "none", "formation_energy_with_spin_orbit_eV_per_atom": -0.397, "band_gap_with_spin_orbit_eV": 0.0, "states_at_fermi_level_with_spin_orbit_per_eV_per_atom": 0.59, "dimensions_of_bonding": 1, "is_polar": false, "nearest_neighbours_Å": {"Sr–Pt": 2.98, "Ba–Pt": 3.03}, "neighbours": {"Ba1": "1 Pt at 3.03 Å", "Ba2": "2 Pt at 3.10 Å (93° apart)", "Sr1": "1 Pt at 2.98 Å", "Sr2": "2 Pt at 3.01 Å (97° apart)", "Pt": "3 Sr (1 at 2.98 and 2 at 3.01 Å) and 3 Ba (1 at 3.03 and 2 at 3.10 Å)"}, "lowest_mixture_of_other_formulas": [{"formula": "Ba2SrPt", "space_group": "Immm", "share_of_atoms": 0.649, "formation_energy_eV_per_atom": -0.539, "structure_is_from": "our own calculations"}, {"formula": "Sr6Pt", "space_group": "Pnma", "share_of_atoms": 0.264, "formation_energy_eV_per_atom": -0.323, "structure_is_from": "Alexandria"}, {"formula": "Ba13Sr2", "space_group": "P-1", "share_of_atoms": 0.087, "formation_energy_eV_per_atom": -0.021, "structure_is_from": "Alexandria"}], "energy_above_that_mixture_meV_per_atom": 13}, "notes_on_the_results": {"notes": ["The strongest bonds, judged by their lengths, form chains, and the shortest contact between those is Sr–Sr at 4.40 Å.", "The relaxed crystal is itself among the listed phases, one from Alexandria.", "No moments survive from a start with parallel spins.", "The Sr–Sr contact of 4.40 Å isn't counted as a bond, but is at most 5% longer than the bonds in Sr metal, so the crystal's bonding may well be three-dimensional after all."]}, "run_times": {"relaxation_and_ground_state": ["The learned potential PET-MAD, first guess at the structure, which DFT may not use (10 atoms): 12 s on 4 vCPUs (AMD EPYC).", "Our DFT code, r²SCAN+rVV10 single point, 2 runs (10 atoms): 19 s (64 k-points, light settings) and 60 s (25 k-points, spin-polarised) on 4 vCPUs (AMD EPYC).", "Our DFT code, r²SCAN+rVV10 single point (10 atoms, 64 k-points, spin-polarised, light settings): 23 s on 16 vCPUs (AMD EPYC).", "Our DFT code, r²SCAN+rVV10 relaxation, 2 runs (10 atoms): 16 s (192 k-points, 2 steps) and 22 s (80 k-points, 8 steps) on 16 vCPUs (AMD EPYC).", "Our DFT code, r²SCAN+rVV10 single point with band energies (10 atoms, 96 k-points, bands at 146 k-points): 26 s on 16 vCPUs (AMD EPYC).", "Our DFT code, r²SCAN+rVV10 single point with density of states (10 atoms, 49 k-points, 392-point k-mesh for the density of states): 16 s on 16 vCPUs (AMD EPYC).", "Our DFT code, r²SCAN+rVV10+SOC single point with density of states (10 atoms, 49 k-points, 392-point k-mesh for the density of states): 58 s on 16 vCPUs (AMD EPYC).", "Together these used 49 vCPU-minutes."]}}